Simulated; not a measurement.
{"formula": "Be2C", "space_group": "Fm-3m", "property": "the elastic constants, and the bulk, shear and Young's moduli", "method": {"name": "small strains, starting from the crystal as relaxed in r²SCAN+D3", "program": "our DFT code", "run_in": "r²SCAN+D3", "as_run": ["Our DFT code strained the relaxed crystal, in r²SCAN+D3."], "in_general": "The cell is strained slightly along each independent direction, its atoms are relaxed, and the elastic constants are read from the stresses, in the ground state's own method and magnetic order. The moduli are Hill's means for a dense polycrystal at 0 K. They say how a perfect crystal gives at first, and nothing of when it yields or breaks. Our DFT code, VASP or ABINIT gives the forces and stresses, and our own scripts fit the constants to them. Outside our DFT code they also relax the atoms, and they correct VASP's stress for its cutoff."}, "notes": ["Our DFT code strained the relaxed crystal, in r²SCAN+D3."], "structure": {"cell": {"a": 4.296}, "sites": [["Be", "8c", 0.25, 0.25, 0.25], ["C", "4a", 0, 0, 0]], "relaxed_in": "r²SCAN+D3", "starting_structure": "a measured one from the Crystallography Open Database"}, "values": {"bulk_modulus_in_GPa": 212, "shear_modulus_in_GPa": 253, "Young's_modulus_in_GPa": 544}, "notes_on_the_results": {"notes": ["Elastic constants in GPa (atoms relaxed under strains of about 1%): C₁₁ = 621, C₁₂ = 8.1, C₄₄ = 223.", "A polycrystal, by Hill's mean: bulk modulus 212 GPa, shear modulus 253 GPa, Young's modulus 544 GPa, Poisson's ratio 0.07."]}, "run_times": {"this_calculation": ["Our DFT code, r²SCAN+D3 relaxation in a fixed cell for the elastic constants, 2 runs (3 atoms, 10×10×10 k-mesh, 3 steps): 2 to 5 s each on 4 vCPUs."]}}